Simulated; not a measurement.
{"property": "capture of carriers at a defect's level", "host": "wurtzite AlN", "formula": "AlN", "space_group": "P6_3mc", "defect": "Tc on a site of Al", "symbol": "Tc_Al", "level": "(+2/+1)", "series": ["Capture at the levels of Tc_Al in wurtzite AlN", "Capture at the (+2/+1) level of Tc_Al in wurtzite AlN, alone and with a neighbouring defect", "Capture at the (+2/+1) level of defects on a site of Al in wurtzite AlN", "Capture at the (+2/+1) level of Tc on a cation's site, in several hosts"], "method": "Every value is calculated by DFT, and not measured, in our plane-wave PAW DFT code. Each is under its method's name: the screened hybrid HSE06; DD-r²SCAN, which is r²SCAN with a share of 1/ε∞ = 0.236 of unscreened exact exchange; the middle-range hybrid HISS; or plain r²SCAN, whose gap is too narrow. The cell has 160 sites, on r²SCAN's lattice, with one mean-value k-point and smooth cutoffs centred on 480 eV (HSE06 and HISS) and 510 eV (DD-r²SCAN and r²SCAN). Each charge's start came from a search of many sites, shapes and spins in r²SCAN and HSE06. HSE06 relaxed those starts. To find two states that a downhill path joins, one charge's structure is then given the other charge and relaxed. Each method relaxed both states at those spins, and followed each along the line through the minima, with closed shells kept unpolarised. Lower electronic states were searched for at both minima's structures, and not at the other points. The points take a looser SCF tolerance than the default, which moved a test's energy by under 0.2 meV. Where the carrier leaves its orbital on the defect, the difference of the two curves is extended as a straight line. Levels have Kumagai and Oba's correction (Phys. Rev. B 89, 195205), and count from that method's own band edges. The ions beyond the cell are added, as a second vibration that a point charge displaces, to the relaxation energies, Huang–Rhys factors, light, barriers and cross-sections. Cross-sections follow Alkauskas, Yan and Van de Walle (Phys. Rev. B 90, 075202), on each method's anharmonic curves. All take HSE06's electron–phonon coupling with the bands within 26 meV of the edge, uncorrected for the cell's charge, and a point charge's Sommerfeld factor at HSE06's harmonic mean mass. That analysis is by our own code. There is no spin–orbit coupling, dispersion term, vibrational entropy or narrowing of the gap by vibrations.", "lab_check": {"result": "This kind missed most of the marks that were set before it was compared with measurements. Only its levels passed. The figures are HSE06's, mostly for Si, Ge and GaN, and no gate oxide or silicon nitride was checked.", "levels": "Passed in HSE06 and DD-r²SCAN, and missed in the other two. 55 of 57 were found, and missed by 0.13 eV on average (10% of the gap), and by up to 0.67. DD-r²SCAN's missed by 0.13, HISS's by 0.18 and r²SCAN's by 0.28. Differences within a host missed by 0.14 eV, which is 90% of their mean size, though those over 0.2 eV had the right sign in 93% of pairs. The only three in oxides (Ga₂O₃ and ZnO) were all about 0.4 eV too shallow (34 to 71% of their depth). HSE06's gaps of GaN and AlN are 8% too narrow, and the other hybrids' 5 to 16% too wide. Oxides' gaps may be further off.", "relaxation_energies": "Missed. 20 were too large by 0.17 eV on average (53% of the measured mean), as an offset and not a factor, and the other hybrids' were larger still. In GaN about 0.07 eV of that comes from how the measured ones are defined. Changes within a host were good to 28%, and those over 0.1 eV had the right sign in 96% of pairs. Ten phonon energies were 37% too low, largely as they leave out the ions beyond the cell.", "light": "Missed. All 16 energies were too low, by 0.45 eV on average (17%; DD-r²SCAN's missed by 12% and HISS's by 11%) and by up to 1.3 in ZnO, though changes over 0.2 eV within a host all had the right sign. Ten widths in GaN were within 11% on average, but their order was unreliable.", "cross_sections": "Missed badly. 30 of 44 got a value. The 16 that release under three times their relaxation energy were off by a median factor of 10, and by up to 10⁵. The other 14 were off by a median factor of about 6,000, and by up to 10¹⁰ or more, nearly all too low, as were all 7 at attractive centres.", "barriers": "Missed. The cross-sections' own had a value for only 11, which missed by 0.02 eV on average, or as much as their size. Of the 16 classical barriers on the curves, 8 were under 0.1 eV, and the rest were 0.12 to 2.3 eV. So a high barrier or a small cross-section here doesn't show that the real capture is slow."}, "known_error": "A random sample, of 69 levels of 25 defects, was repeated in HSE06 in a cell about twice as large, at one k-point. In gaps over 2 eV the levels moved by 0.3% of the gap on average, the relaxation energies by 1.5% of their mean and the barriers by 5% of theirs. In narrower gaps those were 1.3%, 7% and 27%, the last mostly in a few cases. Cross-sections typically moved under twofold, but at worst by over 10⁵ (in Ge). By the later, fuller set of those repeats, about one in nine distances between the minima, and one in seven Huang–Rhys factors, moved by 10% or more. Searching 26 crossings in all coordinates changed their barriers by about 20% of their mean, and lowered 5 by over 0.1 eV. In a small cell, VASP's HSE06 repeated 172 sums of the two relaxation energies to 0.3% of their mean in the wider gaps, and to 0.5% in the narrower. In one more it ended in another electronic state, and was 55% higher. A barrier that rests on an extended curve is rough. Searching 47 defects again, with three times the random moves, found a state that was over 0.1 eV lower at 5 of their 154 stable charges (3%), all in oxides.", "definitions": "Q is the mass-weighted distance along the straight line from the higher charge's minimum (x = 0) to the lower's (x = 1). A charge's relaxation energy is its energy at the other's structure above its own minimum. Its phonon energy is from the cell's curvature along Q about that minimum, and its Huang–Rhys factor counts the phonons in its relaxation. A barrier on the curves is the least classical energy at which the two states meet, with the carrier at its band's edge. Tunnelling or a crossing off the line can make a real activation energy far lower, and a repulsive centre's field adds to it. Marcus's is (released − λ)²/4λ, for the mean relaxation energy λ, where the two are within twofold. A capture is inverted if it releases more than the final charge's relaxation energy. Light's energies are vertical ones, between the level and that band's edge. They're given where they lie in the gap and both charges keep the carrier on the defect, and don't show that it glows. A width is at half height, for a Gaussian. It takes one vibration along the line for all those in the cell, and so is narrower than they would give wherever soft and stiff ones both take part. A cross-section is for direct capture by many phonons alone, into one final structure, and is the coefficient over √(3kT/m), with the density-of-states mass. It leaves out capture through excited or hydrogen-like states, other vibrations, Auger capture and light, so a real one can be far larger. The carrier is taken to be in its band, though many oxides trap holes by themselves. A host's atom between the sites, with an empty site beside it, has sometimes just swung aside by about 1 Å, with its bonds whole. A small v is a vacancy.", "band_gap_eV": {"HSE06": 5.59, "DD-r²SCAN": 6.65, "HISS": 6.62, "r²SCAN": 4.91}, "level_above_valence_band_eV": {"HSE06": 1.86, "DD-r²SCAN": 2.38, "HISS": 2.13, "r²SCAN": 1.51}, "distance_between_the_minima_u½Å": {"HSE06": 1.57, "DD-r²SCAN": 1.55, "HISS": 1.5, "r²SCAN": 1.6}, "longest_move_of_an_atom_Å": {"HSE06": 0.13, "DD-r²SCAN": 0.13, "HISS": 0.12, "r²SCAN": 0.13}, "part_of_each_relaxation_energy_from_ions_beyond_the_cell_eV": 0.2, "states": [{"charge": 2, "net_spin_μB": 2, "structure_in_HSE06": "One Tc lies on a 4-fold site of Al, with 4 N at 1.89 to 1.94 Å.", "relaxation_energy_eV": {"HSE06": 0.7, "DD-r²SCAN": 0.73, "HISS": 0.76, "r²SCAN": 0.66}, "phonon_energy_meV": {"HSE06": 42, "DD-r²SCAN": 44, "HISS": 47, "r²SCAN": 40}, "Huang_Rhys_factor": {"HSE06": 14.0, "DD-r²SCAN": 14.0, "HISS": 14.0, "r²SCAN": 13.0}}, {"charge": 1, "net_spin_μB": 1, "structure_in_HSE06": "One Tc lies on a 4-fold site of Al, with 4 N at 1.91 to 2.07 Å.", "relaxation_energy_eV": {"HSE06": 0.7, "DD-r²SCAN": 0.73, "HISS": 0.76, "r²SCAN": 0.66}, "phonon_energy_meV": {"HSE06": 42, "DD-r²SCAN": 43, "HISS": 46, "r²SCAN": 40}, "Huang_Rhys_factor": {"HSE06": 14.0, "DD-r²SCAN": 14.0, "HISS": 14.0, "r²SCAN": 13.0}}], "electron_capture": {"reaction": "Tc_Al(+2) + e⁻ → Tc_Al(+1)", "centre": "attractive", "energy_released_eV": {"HSE06": 3.74, "DD-r²SCAN": 4.27, "HISS": 4.48, "r²SCAN": 3.4}, "barrier_rests_on_an_extended_curve_in": "HSE06, DD-r²SCAN, HISS and r²SCAN", "barrier_on_the_curves_eV": {"HSE06": "over 2.5", "DD-r²SCAN": "over 2.5", "HISS": "over 2.5", "r²SCAN": "over 2.5"}, "Marcus's_barrier_eV": {"HSE06": "over 2.5", "DD-r²SCAN": "over 2.5", "HISS": "over 2.5", "r²SCAN": "over 2.5"}, "emitted_light_eV": {"HSE06": 3.04, "DD-r²SCAN": 3.54, "HISS": 3.72, "r²SCAN": 2.73}, "its_width_at_0_K_eV": {"HSE06": 0.48, "DD-r²SCAN": 0.49, "HISS": 0.51, "r²SCAN": 0.47}, "absorbed_light_that_frees_the_carrier_eV": {"HSE06": 4.44, "DD-r²SCAN": 5.0, "HISS": 5.24, "r²SCAN": 4.06}, "doubts_on_the_cross_section": "In HSE06 the capture releases over three times its relaxation energy, where one vibration gives far too little, and other routes usually take over. An attractive centre often captures much faster through its hydrogen-like states.", "direct_multiphonon_cross_section_at_300_K_cm²": {"HSE06": "under 1e-24", "DD-r²SCAN": "under 1e-24", "HISS": "under 1e-24", "r²SCAN": "under 1e-24"}, "in_HSE06": {"coupling_eV_per_u½Å": 0.0083, "coupling_taken_at": "Tc_Al(+1)", "Sommerfeld_factor_at_300_K": 22.0}}, "hole_capture": {"reaction": "Tc_Al(+1) + h⁺ → Tc_Al(+2)", "centre": "repulsive", "energy_released_eV": {"HSE06": 1.86, "DD-r²SCAN": 2.38, "HISS": 2.13, "r²SCAN": 1.51}, "Marcus's_barrier_eV": {"HSE06": 0.48, "DD-r²SCAN": 0.93, "HISS": 0.62, "r²SCAN": 0.27}, "emitted_light_eV": {"HSE06": 1.16, "DD-r²SCAN": 1.65, "HISS": 1.37, "r²SCAN": 0.85}, "its_width_at_0_K_eV": {"HSE06": 0.48, "DD-r²SCAN": 0.5, "HISS": 0.51, "r²SCAN": 0.47}, "absorbed_light_that_frees_the_carrier_eV": {"HSE06": 2.55, "DD-r²SCAN": 3.11, "HISS": 2.9, "r²SCAN": 2.17}, "direct_multiphonon_cross_section_at_300_K_cm²": {"HSE06": 1.8e-24, "DD-r²SCAN": "under 1e-24", "HISS": "under 1e-24", "r²SCAN": 6.2e-23}, "in_HSE06": {"coupling_eV_per_u½Å": 0.0011, "coupling_taken_at": "Tc_Al(+2)", "Sommerfeld_factor_at_300_K": 0.0011, "coefficient_at_300_K_cm³_per_s": 1.6e-17, "cross_section_cm²": {"150 K": "under 1e-24", "450 K": 1.3e-23}, "its_activation_energy_near_300_K_eV": 0.12}}, "agreement_between_methods": {"the_level_lies": {"in the gap's lower half": "HSE06, DD-r²SCAN, HISS and r²SCAN"}, "the_lower_barrier_on_the_curves_is": {"the hole's": "HSE06, DD-r²SCAN, HISS and r²SCAN"}, "the_electron's_capture_is": {"inverted": "HSE06, DD-r²SCAN, HISS and r²SCAN"}, "the_hole's_capture_is": {"inverted": "HSE06, DD-r²SCAN, HISS and r²SCAN"}, "range_of_λ_among_the_hybrids_as_percent_of_its_mean": 8}, "atoms_in_HSE06": {"orbital_that_takes_the_carrier": "By Löwdin's projections at x = 0.5 and one k-point, which can make like atoms differ, it has 72% on Tc1 (mostly d) and 6% on N2 (mostly p), and 1% on the half of the atoms that is furthest from the defect.", "bonds_and_near_distances_that_change_most_Å_from_+2_to_+1": ["N4–Tc1 1.943 → 2.071", "N2–Tc1 1.892 → 1.981", "Al1–N2 1.976 → 1.909", "Al2–N2 1.957 → 1.903", "Al3–N2 1.957 → 1.903", "Al4–N4 1.960 → 1.908"], "columns": "atom | place at x = 0, in Å from the defect's middle | move to x = 1, in Å | moments at x = 0 and 1, in μB | Bader charges likewise", "nearest_atoms": ["Tc1 | 0.00 0.00 0.00 | 0.00 0.06 -0.11 | 1.42 0.76 | 1.84 1.58", "N1 | -1.58 0.91 -0.49 | -0.07 0.02 -0.01 | 0.09 0.05 | -1.95 -2.05", "N2 | 0.00 -1.83 -0.49 | 0.00 -0.06 -0.01 | 0.09 0.01 | -1.95 -2.10", "N3 | 1.58 0.91 -0.49 | 0.08 0.02 -0.01 | 0.09 0.05 | -1.95 -2.05", "N4 | 0.00 0.00 1.94 | 0.00 0.00 0.01 | 0.10 0.03 | -1.99 -2.14", "Al1 | 0.00 -1.83 -2.47 | 0.00 -0.02 0.06 | 0.01 0.00 | 2.48 2.48", "Al2 | -1.61 -2.74 0.13 | 0.03 0.01 0.00 | 0.01 0.00 | 2.48 2.48", "Al3 | 1.61 -2.74 0.13 | -0.03 0.01 0.00 | 0.01 0.00 | 2.48 2.48", "Al4 | -1.59 0.92 2.61 | 0.04 -0.02 -0.02 | 0.01 0.01 | 2.48 2.48"]}, "curves_in_HSE06": {"columns": "x | Q in u½Å | the cell's energy in eV above its own minimum, of Tc_Al(+2) | of Tc_Al(+1). Brackets mark a point that the curve leaves out, as one charge's electrons are changing their state there or before it, and a dash one that wasn't obtained.", "points": ["-2.11 | -3.31 | 2.625 | –", "-1.59 | -2.48 | 1.418 | –", "-1.06 | -1.66 | 0.611 | –", "-0.52 | -0.82 | 0.145 | (1.101)", "0.00 | 0.00 | 0.000 | 0.498", "0.25 | 0.39 | 0.032 | 0.285", "0.50 | 0.78 | 0.127 | 0.128", "0.75 | 1.17 | 0.284 | 0.032", "1.00 | 1.57 | 0.501 | 0.000", "1.52 | 2.38 | 1.143 | 0.142", "2.07 | 3.24 | 2.083 | 0.601", "2.63 | 4.12 | 3.308 | 1.400", "3.23 | 5.05 | 4.869 | 2.600"]}, "host_crystal": {"primitive_cell_Å": ["3.1071 0.0000 0.0000", "-1.5536 2.6908 0.0000", "0.0000 0.0000 4.9789"], "supercell_matrix": [[-4, 0, 0], [1, -2, 2], [2, 5, 0]], "nearest_image_Å": 12.4, "means_over_directions_in_r²SCAN": {"optical_permittivity": 4.24, "static_permittivity": 8.23, "mean_longitudinal_optical_phonon_meV": 113}, "masses_of_one_band_and_valley_in_HSE06": {"electron": {"density_of_states": 0.3, "harmonic_mean": 0.3}, "hole": {"density_of_states": 1.6, "harmonic_mean": 0.64}}}, "run_times": ["HSE06 relaxation and search for lower electronic states in our DFT code, 3 runs (160 atoms): 17 to 77 s each on one H100.", "HSE06 in our DFT code: both charges' relaxations, the points of both curves, and the searches for lower electronic states (160 atoms): 177 s on one H100.", "HSE06 relaxation of the perfect supercell, and band edges in the primitive cell, in our DFT code (160 atoms): 16 s on one H200.", "HSE06 electron–phonon couplings with the band edges in our DFT code (160 atoms): 111 s on one H100.", "DD-r²SCAN in our DFT code: both charges' relaxations, the points of both curves, and the searches for lower electronic states (160 atoms): 218 s on one H100.", "DD-r²SCAN relaxation of the perfect supercell, and band edges in the primitive cell, in our DFT code (160 atoms): 17 s on one H200.", "HISS in our DFT code: both charges' relaxations, the points of both curves, and the searches for lower electronic states (160 atoms): 292 s on one H100.", "HISS relaxation of the perfect supercell, and band edges in the primitive cell, in our DFT code (160 atoms): 34 s on one H200.", "r²SCAN in our DFT code: both charges' relaxations, the points of both curves, and the searches for lower electronic states (160 atoms): 752 s on 32 vCPUs (Intel Xeon).", "r²SCAN relaxation of the perfect supercell, and band edges in the primitive cell, in our DFT code (160 atoms): 12 s on one H200."]}